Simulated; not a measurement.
{"material": "rutile TiO₂ with 1 Be for Ti and 1 W for Ti in 8 formula units, in the lowest arrangement found, stress-free", "wanted": "its permittivity, soft modes and gap, as a capacitor's dielectric", "series": ["rutile TiO₂ with 1 Be for Ti in 8 formula units, made neutral, in the lowest arrangement found, stress-free: what makes it neutral changes", "rutile TiO₂ with 1 M for Ti and 1 W for Ti in 8 formula units, in the lowest arrangement found, stress-free: M changes", "rutile TiO₂ with n times 1 Be for Ti and 1 W for Ti, in the lowest arrangement found, stress-free: the share changes"], "method": "Plane-wave PAW DFT in VASP 6.6.1 (a patched build, r10), at 0 K and without spin, in a neutral periodic cell, Ti₆BeWO₁₆. It has a cutoff of 600 eV, mostly the GW potentials, a correction for Pulay stress, and 16 k-points, moved a quarter of a step off Γ. The learned potential PET-MAD relaxed all 4 distinct arrangements of the added and missing atoms. It then searched for distortions from 37 shaken starts, and PBEsol relaxed its lowest 3 minima and went on from the lowest. Each functional relaxed the atoms and the lattice itself, and went on downhill wherever a vibration at Γ was unstable, alone or with a strain, whose stiffness was taken from the learned potential. So only distortions with this cell's period were tried. Force constants are by central differences: along all 69 directions in PBEsol, and along the soft and polar ones (17 in r²SCAN+rVV10 and 16 in the LDA) in the others, with PBEsol's between the rest. Optical permittivities and Born charges are by perturbation theory, which VASP doesn't have for meta-GGAs. So each permittivity that is labelled r²SCAN+rVV10 has that functional's structure and forces, but PBEsol's optical part and Born charges on that structure. For fields of 1 MV/cm, the atoms are relaxed at fixed strain under the field's forces on their zero-field Born charges, with the symmetry that the field leaves. Gaps are on a finer mesh through Γ. A hybrid's is for the r²SCAN+rVV10 structure, as PBEsol's gap there plus the hybrid's change from it on a coarse mesh. The dielectric-dependent hybrid is PBE0 with its share of exact exchange set to 1 over PBEsol's mean optical permittivity there.", "definitions": "Permittivities are relative and at fixed strain, for one domain with classical ions at 0 K, and have no part from moving walls, hopping defects or carriers. a, b and c are the conventional axes of the ideal rutile structure, as this cell deforms them. Where it shears them, values along a, b and c are along the three perpendicular directions that lie nearest to them. A mean is a third of the trace. A numerical range is for every force constant being 0.1 eV/Å² stiffer or softer, and a permittivity is given as over a value where a direction that carries a dipole is too flat to resolve. The permittivity between two fields is the change in electric displacement over the change in field, each applied to the relaxed cell. An axis's soft mode is the lowest transverse vibration that gives at least a tenth of the ions' permittivity along it, or else the one that gives most. Where several give about a tenth, a slight change in the forces can change which that is. A negative frequency is an imaginary one. A polar distortion is one that allows a polarisation which the ions on their ideal sites wouldn't, and may be only a dopant's off-centring. Shifts are from the nearest ideal sites, less the anions' mean shift. Their polarisation has no part from the electrons, and includes that of the atoms that move around a dopant or vacancy, which isn't ferroelectricity. Space groups hold within 0.012 Å, and coordinations are Hoppe's effective ones. A cell's framework is the bonds of the cations on Ti's sites, up to 1.3 times each one's mean length. The cell counts as its phase while it keeps most of the ideal framework's bonds, gains few others, and keeps roughly its shape, so it may be tilted, distorted, or rebuilt around a dopant.", "known_errors": ["Against measurements, where the first method is judged by marks that were set beforehand. In these checks alone, a cell with any polar distortion counts as having a 1/ε of 0, since none of the measured crystals is ferroelectric.", "1/ε of rutile, anatase, SnO₂ and GeO₂ at room temperature, in r²SCAN+rVV10, PBEsol and the LDA: 7 values are off by a mean 27%, 31% and 21%, or with signs −23%, −31% and −19% (mark 20%). That misses.", "1/ε of rutile, titanates and BaZrO₃ under 50 K, in r²SCAN+rVV10, PBEsol and the LDA: 6 values are off by a mean 32%, 49% and 31%, or with signs −27%, −49% and −2.7% (mark 20%). That misses.", "1/ε between undoped oxides or their axes, in r²SCAN+rVV10, PBEsol and the LDA: 20 changes are off by 23%, 24% and 26% of their mean size (mark 50%); the sign is right in 20, 20 and 20 of 20 (mark 80%). That passes. Scored again afterwards, with each polar cell's own permittivity: 20 changes are off by 24%, 26% and 26% of their mean size; the sign is right in 20, 19 and 20 of 20.", "1/ε with doping or alloying, in rutile, perovskites and MgO, where Al in rutile has only a sign, in r²SCAN+rVV10, PBEsol and the LDA: 7 changes are off by 132%, 122% and 136% of their mean size (mark 50%); the sign is right in 8, 5 and 7 of 10 (mark 80%). That misses. Scored again afterwards, with each polar cell's own permittivity: 7 changes are off by 62%, 72% and 63% of their mean size; the sign is right in 8, 6 and 7 of 10.", "SrTiO₃'s permittivity between ±1 MV/cm at room temperature, from a fit that is probably extrapolated, and which of two directions in rutile a field lowers more, in r²SCAN+rVV10, PBEsol and the LDA: 1 value is off by 39%, 54% and 17%, or with signs 39%, 54% and 17% (mark 30%); the sign is right in 1, 1 and 1 of 1 (mark 100%). That misses.", "Undoped oxides' soft modes at room temperature, in r²SCAN+rVV10, PBEsol and the LDA: 11 values are off by a mean 17%, 27% and 15%, or with signs −14%, −27% and −9% (mark 15%). That misses.", "Undoped oxides' lattice constants at room temperature, in r²SCAN+rVV10, PBEsol and the LDA: 12 values are off by a mean 0.2%, 0.3% and 1.2%, or with signs −0.2%, −0.3% and −1.2% (mark 0.5%). That passes.", "Undoped oxides' optical permittivity, which for the first method is PBEsol's on its structure, in r²SCAN+rVV10, PBEsol and the LDA: 7 values are off by a mean 15%, 16% and 15%, or with signs 15%, 16% and 15% (mark 10%). That misses.", "Undoped oxides' gaps, mostly optical ones, in HSE06, the dielectric-dependent hybrid, r²SCAN+rVV10, PBEsol and the LDA: 18 values are off by a mean 8%, 6%, 29%, 42% and 40%, or with signs −2.6%, 3.0%, −29%, −42% and −40% (mark 10%); 11 changes are off by 38%, 20%, 38%, 48% and 43% of their mean size (mark 50%); the sign is right in 10, 11, 10, 9 and 10 of 11 (mark 80%). That passes.", "Undoped rutile TiO₂ is much too soft here. Its permittivity in r²SCAN+rVV10 is about 270 along a and 440 along c, against a measured 90 and 167 at room temperature, and 115 and 251 at 4 K (Samara and Peercy). So it probably turns polar too readily with strain or dopants. In PBEsol even the stress-free crystal distorts, by its vibration at (½, ½, ¼), which the real one doesn't.", "A ferroelectric cell's permittivity is that of one frozen domain. So a dopant or strain that makes it more polar can lower it here, and yet raise it at room temperature, by bringing the Curie point nearer. No such permittivity has a check against measurements.", "A finer k-mesh moved a soft mode's force constant by up to 0.1 eV/Å² in rutile, anatase and SrTiO₃, which is about 3% of a permittivity of 100, and 30% of one of 1,000. Equivalent axes can differ by as much. Four cases were repeated whole on finer meshes, which moved their gaps by under 1%.", "In the first 63 repeats in Quantum ESPRESSO, with other potentials, PBEsol's 1/ε differed by a median 3%. Soft crystals differed more: KTaO₃'s permittivity was about 330 here and 2,500 there, and BaO's 109 and 75.", "A doped cell is one arrangement, and not an average over them. So the arrangement, and the cell's shape, can decide the sign of a change, and of a trend with the share.", "The learned potential slightly favours polar forms. Of the first 135 cells that were searched again from another seed, two ended lower, by 1 and 4 meV per formula unit. "], "doubts": ["Some of these results are doubtful; see the notes after them."], "static_permittivity_along_a_b_c": {"r²SCAN+rVV10": [63.4, 57.8, 43.6], "PBEsol": [72.8, 63.8, 48.0], "LDA": [73.1, 60.1, 44.5]}, "mean_static_permittivity": {"r²SCAN+rVV10": 55.0, "PBEsol": 61.5, "LDA": 59.3}, "principal_static_permittivities": {"r²SCAN+rVV10": [42.4, 55.2, 67.3], "PBEsol": [46.2, 61.0, 77.4], "LDA": [42.9, 55.0, 79.9]}, "optical_permittivity_along_a_b_c": {"PBEsol on the r²SCAN+rVV10 structure": [6.39, 6.36, 6.79], "PBEsol": [6.38, 6.35, 6.78], "LDA": [6.59, 6.52, 6.95]}, "along a (the most polarisable axis in PBEsol)": {"static_permittivity's_numerical_range": {"r²SCAN+rVV10": [61.8, 65.2], "PBEsol": [70.4, 75.5], "LDA": [71.0, 75.5]}, "permittivity_between_fields_of_±1_MV_per_cm": {"r²SCAN+rVV10": 64.1, "PBEsol": 73.5, "LDA": 73.6}, "polarisation_gained_in_each_field_uC_per_cm2": {"r²SCAN+rVV10": [5.6, 5.57], "PBEsol": [6.46, 6.38], "LDA": [6.25, 6.6]}, "energy_stored_in_each_field_J_per_cm3": {"r²SCAN+rVV10": [2.8, 2.78], "PBEsol": [3.24, 3.19], "LDA": [3.1, 3.33]}}, "soft_mode_along_a_b_c_per_cm": {"r²SCAN+rVV10": [142, 215, 268], "PBEsol": [135, 206, 261], "LDA": [139, 206, 264]}, "its_share_of_the_ions'_permittivity": {"r²SCAN+rVV10": [0.28, 0.19, 0.14], "PBEsol": [0.33, 0.28, 0.23], "LDA": [0.43, 0.14, 0.16]}, "the_cell's_lowest_and_highest_optical_vibration_per_cm": {"PBEsol": [73, 901]}, "gap_eV": {"r²SCAN+rVV10": 2.64, "PBEsol": 2.26, "LDA": 2.2, "HSE06": 3.78, "dielectric-dependent hybrid": 3.66}, "dielectric-dependent_hybrid's_share_of_exact_exchange": 0.154, "space_group": {"r²SCAN+rVV10": "P1, with a polar distortion", "PBEsol": "P1, with a polar distortion", "LDA": "P1, with a polar distortion"}, "a_b_c_A": {"r²SCAN+rVV10": [4.677, 4.593, 2.928], "PBEsol": [4.689, 4.603, 2.922], "LDA": [4.647, 4.552, 2.899]}, "angles_deg": {"r²SCAN+rVV10": [89.7, 89.6, 89.3], "PBEsol": [89.7, 89.6, 89.4], "LDA": [89.8, 89.7, 89.6]}, "volume_per_formula_unit_A3": {"r²SCAN+rVV10": 31.45, "PBEsol": 31.54, "LDA": 30.66}, "mean_polar_shift_of_Ti_along_a_b_c_A": {"r²SCAN+rVV10": [-0.01, -0.054, -0.082], "PBEsol": [-0.008, -0.058, -0.084], "LDA": [-0.005, -0.052, -0.078]}, "polarisation_of_the_ions'_shifts_by_formal_charges_uC_per_cm2": {"r²SCAN+rVV10": 20.8, "PBEsol": 22.0, "LDA": 22.3}, "what_explains_them_in_r²SCAN+rVV10": {"by_element": {"Ti": {"mean_bond_A": 1.931, "shortest_bond_A": 1.776, "coordination": 5.4, "largest_shift_A": 0.26, "mean_PBEsol_born_charge_along_a_b_c_e": [5.73, 5.6, 6.37]}, "W": {"mean_bond_A": 1.895, "shortest_bond_A": 1.766, "coordination": 5.4, "largest_shift_A": 0.17, "mean_PBEsol_born_charge_along_a_b_c_e": [8.29, 8.14, 7.02]}, "Be": {"mean_bond_A": 1.636, "shortest_bond_A": 1.57, "coordination": 3.7, "largest_shift_A": 1.52, "mean_PBEsol_born_charge_along_a_b_c_e": [1.83, 2.25, 2.7]}, "O": {"largest_shift_A": 0.29, "mean_PBEsol_born_charge_along_a_b_c_e": [-2.78, -2.75, -3.0]}}, "framework's_bonds": {"ideal": 48, "lost": 3, "new": 1}, "valence_edge": {"over_the_mean_potential_at_the_oxygen_cores_eV": 122.62, "elements'_shares": {"O": 0.97}}, "conduction_edge": {"over_the_mean_potential_at_the_oxygen_cores_eV": 125.26, "elements'_shares": {"Ti": 0.71, "W": 0.22, "O": 0.07}}}, "changes": {"from": "rutile TiO₂, stress-free", "1000 over the mean static permittivity": {"r²SCAN+rVV10": 15.1, "PBEsol": 14.1, "LDA": 12.8, "methods_agree_on_the_sign": "yes"}, "the permittivity between fields of ±1 MV/cm along the most polarisable axis": {"r²SCAN+rVV10": -239.9, "PBEsol": -341.5, "LDA": -198.4, "methods_agree_on_the_sign": "yes"}, "the gap, in eV": {"r²SCAN+rVV10": 0.43, "PBEsol": 0.39, "LDA": 0.36, "HSE06": 0.38, "dielectric-dependent hybrid": 0.66, "methods_agree_on_the_sign": "yes"}}, "r²SCAN+rVV10_structure": {"cell_A": [[4.704, 4.62, 0.029], [4.649, -4.567, 0.004], [-4.697, -0.042, -5.873]], "fractional_positions": {"Ti": "0.3884 0.9070 0.7872; 0.1342 0.6464 0.2737; 0.2745 0.2801 0.5143; 0.9840 0.0155 0.0022; 0.7312 0.7371 0.4816; 0.5343 0.5006 0.0094", "W": "0.8939 0.3696 0.7302", "Be": "0.4376 0.0026 0.2432", "O": "0.3909 0.1873 0.7521; 0.3776 0.5798 0.7487; 0.0589 0.7719 0.4988; 0.4500 0.7423 0.4977; 0.1185 0.3291 0.2520; 0.1766 0.9353 0.2463; 0.1909 0.4852 0.9850; 0.8736 0.0801 0.7476; 0.8834 0.6694 0.7421; 0.5580 0.2477 0.4974; 0.9764 0.2480 0.5182; 0.6498 0.4434 0.2487; 0.3030 0.0052 0.0042; 0.7046 0.9801 0.9780; 0.5964 0.8204 0.2453; 0.8135 0.5160 0.9961"}}, "notes_on_the_results": {"doubts": ["The rutile cell is partly rebuilt, since its framework has 1 bond that the ideal phase lacks.", "In r²SCAN+rVV10, PBEsol and the LDA the cell is polar, so its permittivity may be a frozen ferroelectric's, and far from that at room temperature."]}, "run_times": ["a search with the learned potential PET-MAD, 3 runs (24 atoms): 134 to 163 s each on 16 vCPUs (AMD EPYC).", "PBEsol relaxation in VASP, 15 runs (24 atoms): 80 to 1,205 s each on 16 vCPUs (AMD EPYC).", "PBEsol forces on displaced atoms in VASP, 18 runs (24 atoms): 638 to 1,427 s each on 16 vCPUs (AMD EPYC, Intel Xeon).", "r²SCAN+rVV10 relaxation in VASP, 4 runs (24 atoms): 401 to 1,249 s each on 16 vCPUs (AMD EPYC).", "PBEsol permittivity and Born charges by perturbation theory in VASP, 3 runs (24 atoms): 589 to 2,859 s each on 16 vCPUs (AMD EPYC).", "r²SCAN+rVV10 forces on displaced atoms in VASP, 15 runs (24 atoms): 464 to 1,360 s each on 16 vCPUs (AMD EPYC, Intel Xeon).", "r²SCAN+rVV10 relaxation under constant forces in VASP, 2 runs (24 atoms): 1,057 to 1,123 s each on 16 vCPUs (AMD EPYC, Intel Xeon).", "r²SCAN+rVV10 levels on a fine mesh in VASP (24 atoms): 562 s on 16 vCPUs (AMD EPYC).", "PBEsol relaxation under constant forces in VASP, 2 runs (24 atoms): 296 to 471 s each on 16 vCPUs (AMD EPYC).", "PBEsol levels on a fine mesh in VASP, 4 runs (24 atoms): 202 to 383 s each on 16 vCPUs (AMD EPYC, Intel Xeon).", "LDA relaxation in VASP, 3 runs (24 atoms): 183 to 471 s each on 16 vCPUs (AMD EPYC, Intel Xeon).", "LDA forces on displaced atoms in VASP, 8 runs (24 atoms): 142 to 846 s each on 16 vCPUs (AMD EPYC, Intel Xeon).", "LDA permittivity and Born charges by perturbation theory in VASP (24 atoms): 2,304 s on 16 vCPUs (AMD EPYC).", "LDA relaxation under constant forces in VASP, 2 runs (24 atoms): 337 to 419 s each on 16 vCPUs (AMD EPYC).", "LDA levels on a fine mesh in VASP (24 atoms): 198 s on 16 vCPUs (Intel Xeon).", "HSE06 single point in VASP, 3 runs (24 atoms): 764 to 1,039 s each on 32 vCPUs (AMD EPYC).", "dielectric-dependent hybrid single point in VASP (24 atoms): 475 s on 32 vCPUs (AMD EPYC).", "a search with the learned potential PET-MAD (24 atoms): 158 s on 32 vCPUs (Intel Xeon)."]}